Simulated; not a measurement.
{"material": "amorphous C₅₇Si₂₄B₁₃H₆ at 2.002 g/cm³", "nominal_atomic_percent": {"B": 13.0, "C": 57.0, "H": 6.0, "Si": 24.0}, "how_its_cells_were_made": "Learned potentials (NEPs) cooled 6 melts of about 105 atoms (starting temperature 3500 to 4000 K) at 7.7 to 35 K/ps, at the stated density. Of several coolings of each, the amorphous one of lowest energy was annealed by the learned potential PET-MAD. The amorphous ones were 4 from NEP89 and 1 from the NEP fitted to PBEsol. VASP, in r²SCAN+rVV10 without spin, then relaxed each glass's atoms at 0 K. Springs hindered gas molecules from forming while it was hot. The density is an input. So fast a quench leaves far more dangling bonds than a real film has, and the composition may really crystallise or unmix.", "remarks": ["Some of these results are doubtful; see the notes after them."], "cell": "Number 5 of 5. One cell's values scatter about the glass's.", "atoms_in_the_cell": {"B": 14, "C": 60, "H": 6, "Si": 25}, "structure": {"method": "A learned potential's quench, last relaxed in r²SCAN+rVV10 by our DFT code.", "cubic_cell_side_angstrom": 10.944, "positions_angstrom": {"B": [[8.1, 9.06, 0.32], [1.31, 4.03, 2.82], [9.02, 6.57, 0.6], [4.97, 5.41, 8.8], [4.11, 3.49, 10.26], [6.85, 10.27, 9.03], [8.5, 5.65, 3.31], [6.1, 3.19, 8.59], [4.42, 9.61, 4.75], [0.47, 6.98, 4.51], [6.57, 9.33, 2.72], [2.13, 1.6, 3.11], [10.0, 0.3, 0.48], [2.62, 5.05, 8.7]], "C": [[6.4, 10.39, 6.49], [0.27, 2.65, 0.23], [9.96, 1.8, 6.1], [10.74, 9.0, 5.69], [1.13, 7.72, 1.55], [8.71, 10.23, 5.61], [9.53, 3.85, 4.78], [1.13, 8.06, 9.65], [8.57, 10.65, 0.58], [2.34, 8.43, 1.47], [10.43, 2.81, 5.25], [8.42, 4.0, 0.26], [10.76, 0.55, 6.25], [8.08, 3.18, 6.7], [9.17, 7.9, 10.76], [0.71, 8.49, 8.44], [7.57, 1.92, 1.04], [1.46, 6.7, 5.72], [7.29, 5.81, 4.32], [7.46, 0.54, 0.89], [10.83, 4.62, 2.66], [5.27, 6.63, 1.86], [4.75, 0.9, 10.47], [0.19, 10.28, 0.56], [8.7, 8.02, 2.66], [7.79, 8.79, 1.86], [4.25, 8.07, 4.09], [10.11, 10.27, 5.9], [8.25, 9.41, 4.57], [2.67, 3.98, 9.86], [5.88, 5.74, 1.21], [6.63, 4.94, 6.78], [4.3, 5.27, 4.43], [8.41, 4.05, 5.63], [2.09, 2.97, 3.73], [7.76, 10.79, 6.48], [9.35, 5.12, 10.89], [5.92, 9.88, 5.24], [8.75, 2.67, 0.61], [2.38, 4.99, 2.15], [6.48, 2.8, 1.54], [5.19, 9.7, 1.97], [8.13, 0.82, 7.48], [7.73, 0.64, 8.81], [10.06, 1.92, 0.42], [3.63, 6.27, 8.82], [9.63, 4.62, 3.57], [9.12, 8.47, 3.95], [5.52, 5.7, 7.35], [5.72, 10.46, 7.84], [6.95, 3.73, 7.43], [2.47, 0.38, 2.5], [10.3, 8.11, 4.68], [5.44, 4.16, 9.69], [4.02, 2.14, 0.18], [6.76, 9.36, 10.25], [8.76, 1.96, 6.83], [6.86, 9.5, 4.23], [8.73, 6.7, 2.15], [7.4, 5.08, 5.52]], "H": [[6.9, 3.34, 2.41], [6.12, 8.48, 10.08], [8.28, 1.23, 9.53], [9.45, 5.26, 9.8], [10.73, 9.09, 8.44], [9.21, 7.78, 9.67]], "Si": [[0.96, 6.25, 2.68], [5.68, 1.22, 8.82], [10.94, 4.48, 0.7], [4.25, 0.04, 3.07], [6.54, 4.25, 0.31], [5.57, 6.54, 3.86], [1.83, 5.01, 6.72], [4.08, 8.2, 2.2], [2.04, 2.29, 10.43], [3.61, 4.05, 3.17], [2.73, 7.22, 10.24], [1.32, 2.99, 5.43], [2.1, 5.27, 0.33], [4.34, 7.23, 7.37], [4.19, 4.95, 6.22], [1.24, 8.38, 6.66], [1.96, 10.3, 1.05], [3.26, 6.9, 5.15], [4.74, 2.26, 1.98], [1.58, 0.85, 6.36], [0.0, 8.47, 0.2], [5.85, 10.58, 0.47], [2.92, 9.95, 6.1], [4.06, 9.64, 8.07], [3.1, 0.07, 9.95]]}}, "density": {"method": "It's an input.", "g_per_cm3": 2.0}, "pressure": {"method": "The static pressure at that density, in r²SCAN+rVV10 by our DFT code.", "known_error": "It was within 1.5 GPa of VASP's in 19 films. It depends on the quench, and isn't a prediction of a deposited film's stress.", "gpa": -3.6}, "thermal_conductivity": {"method": "Calculated by the harmonic theory of Allen and Feldman, in r²SCAN+rVV10 without spin, by our plane-wave PAW DFT code. That relaxed the cell's atoms again at its volume, to 0.003 eV/Å, and found its force constants by perturbation theory, at 500 eV and the k-point (¼, ¼, ¼). They were interpolated to 4×4×4 wavevectors. The long-ranged forces of the Born charges are left out in this cell, where the filled and empty levels at that k-point, which may be a defect's, lie within 0.5 eV, and the levels there are smeared by 0.05 eV. A mode's diffusivity sums its couplings to the others by the heat flux, and we gave that sum's delta function a Gaussian's standard deviation of 1.9 meV, which is four spacings of the lower half of the modes. The modes have Bose–Einstein statistics, and the structure is frozen at every temperature. Anharmonicity, the long free paths of sound waves, any electrons' heat and a film's interfaces are left out.", "known_error": "It failed its check, and can read far too low. For 17 films of silicon nitride, silicon and carbon at room temperature, it gave a median 0.7 of the measured value, and 0.4 to 1.0 for eight in ten. It told them apart no better than one constant does. Hydrogenated silicon came out at a third of the measured value, and a bulk diamond-like carbon at under a tenth. Three carbon films read 0.8 to 1.5 at room temperature, and 0.4 to 0.9 at 100 K.", "cautions": ["Some of these results are doubtful; see the notes after them."], "at_300_k_w_per_m_k": 0.936, "along_x_y_and_z_at_300_k_w_per_m_k": [0.972, 1.03, 0.804], "by_temperature_w_per_m_k": {"100 K": 0.384, "150 K": 0.591, "200 K": 0.744, "250 K": 0.855, "300 K": 0.936, "400 K": 1.04, "500 K": 1.1, "600 K": 1.14}, "notes_on_the_results": {"cautions": ["In this cell, halving or doubling the Gaussian changes the value at 100 K by 13%."]}}, "notes_on_the_results": {"remarks": ["1 of the 6 melts ended with crystallites or stacked layers, and is left out.", "The cells that count have small voids, as 2% of their volume lies over 2.5 Å from any atom."]}, "run_times": ["r²SCAN+rVV10 relaxation, perturbation theory and Allen–Feldman sums in our DFT code (105 atoms): 482 s on 16 vCPUs (AMD EPYC)."]}